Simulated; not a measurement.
{"formula": "C9H12N2O5", "space_group": "P2_1", "property": "spin–orbit splittings at the band edges", "method": {"name": "r²SCAN with spin–orbit coupling", "program": "dft", "known_error": "In our tests on 11 semiconductors with no atom heavier than tellurium, r²SCAN's split-off energies were typically 5% under the measured ones (in Carrier and Wei, arXiv:cond-mat/0403409), while its gaps are usually too narrow, and its spin splittings have had only one test against measurement (Sakano et al., arXiv:1205.3005)."}, "notes": ["The bands, and so the gap, were made self-consistent with spin–orbit coupling, with no atom moved.", "Coordinates of k are in the reciprocal axes of the conventional cell.", "The remaining notes are on the crystal's structure and ground state.", "In a crystal of molecules, the gap in r²SCAN+rVV10 was typically 35 to 45% narrower than by G₀W₀ in our tests."], "values": {"r²SCAN_gap_without_the_coupling_eV": 3.05, "r²SCAN_gap_with_the_coupling_eV": 3.05, "valence_top_at": "zone-boundary point k = (0.5, 0, −0.5)", "conduction_bottom_at": "zone-boundary point k = (0.5, 0.5, −0.5)", "valence_spin_splitting_meV": 0, "valence_spin_splitting_coefficient_α_eV_Å": "under 0.05", "conduction_spin_splitting_meV": 0}, "structure": {"cell": {"a": 6.117, "b": 5.234, "c": 15.422, "beta": 101.76}, "sites": [["C", "2a", 0.0165, 0, 0.1189], ["C", "2a", 0.0913, 0.6388, 0.6403], ["C", "2a", 0.1576, 0.3023, 0.7611], ["C", "2a", 0.1674, 0.8372, 0.5944], ["C", "2a", 0.185, 0.357, 0.8609], ["C", "2a", 0.2344, 0.5184, 0.7105], ["C", "2a", 0.389, 0.913, 0.6198], ["C", "2a", 0.4573, 0.5968, 0.7331], ["C", "2a", 0.4638, 0.2941, 0.3116], ["H", "2a", 0.0154, 0.7512, 0.2675], ["H", "2a", 0.0807, 0.0766, 0.3794], ["H", "2a", 0.0564, 0.9324, 0.5405], ["H", "2a", 0.2038, 0.1387, 0.9753], ["H", "2a", 0.1086, 0.9732, 0.883], ["H", "2a", 0.2594, 0.1337, 0.7548], ["H", "2a", 0.2628, 0.6126, 0.0664], ["H", "2a", 0.333, 0.475, 0.8839], ["H", "2a", 0.2735, 0.3468, 0.1085], ["H", "2a", 0.2916, 0.3546, 0.294], ["H", "2a", 0.3822, 0.044, 0.9124], ["H", "2a", 0.4288, 0.0017, 0.2135], ["O", "2a", 0.0538, 0.2161, 0.1547], ["O", "2a", 0.1329, 0.8974, 0.0704], ["O", "2a", 0.3399, 0.2356, 0.5158], ["O", "2a", 0.3341, 0.6945, 0.3992], ["O", "2a", 0.3486, 0.4527, 0.0706], ["N", "2a", 0.2208, 0.1142, 0.911], ["N", "2a", 0.4708, 0.1283, 0.5755]], "relaxed_in": "r²SCAN+rVV10", "starting_structure": "a measured one from the Crystallography Open Database"}, "ground_state": {"method": "r²SCAN+rVV10", "program": "dft", "energy_above_hull_meV_per_atom": 265, "magnetic_order": "none"}, "notes_on_the_results": {"notes": ["Without the coupling, neither edge is a threefold level that lies clear of the other bands, so no split-off energy is given.", "Spins at the valence edge: the band's two branches lie within 1 meV of each other. Near the zone-boundary point k = (0.5, 0, −0.5) they have no splitting that is linear in k, or one with a coefficient under 0.05 eV Å.", "Spins at the conduction edge: the band's two branches lie within 1 meV of each other. At the zone-boundary point k = (0.5, 0.5, −0.5) the level is fourfold, or nearly, so no one linear coefficient describes it.", "The remaining notes are on the crystal's structure and ground state.", "Its volume ends 5% smaller than in the measured structure from which it began. The calculation leaves out thermal and zero-point expansion."]}, "run_times": {"this_property": ["r²SCAN single point, 2 runs (56 atoms): 11 s (24 k-points) and 19 s (80 k-points) on 16 vCPUs.", "r²SCAN single point with band energies, 3 runs (56 atoms, 24 k-points): from 17 s (bands at 26 k-points) to 25 s (bands at 47 k-points) on 16 vCPUs (AMD EPYC), summing to 66 s.", "r²SCAN+SOC single point with band energies (56 atoms, 24 k-points, with a search for the band edges over many further k-points): 4.5 min on 16 vCPUs (Intel Xeon).", "Together these used 98 vCPU-minutes."]}}